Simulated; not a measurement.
{"material": "amorphous Ta₀.₈Y₀.₂O₂.₃ on 4H-SiC", "family": "amorphous insulators on GaN and silicon carbide", "design": {"channel": "4H-SiC", "host": "Ta", "guest": "Y", "share": 0.2, "nitrogen": 0}, "what": "one cell of amorphous Ta₀.₈Y₀.₂O₂.₃", "formula": "Ta24Y6O69", "method": "Quenched from the melt with the learned potential PET-MAD, which also gave the vibrations, and relaxed with its cell in r²SCAN (our DFT code). The gap with vibrations is from one snapshot, so its difference from the gap at rest is noisy. A gap is at Γ. It passes over one filled level for every 20 anions, and up to as many empty ones that are spread over fewer than ten atoms. The optical permittivity is from r²SCAN in VASP.", "check_against_measurements": {"summary": "Barriers for holes were compared with 18 photoemission values from three groups, mostly of simple oxides on GaN. A change of insulator within one group's values was 0.63 eV off, against 1.03 eV for predicting no change, but among the metal oxides alone it was hardly better than predicting no change. Barriers for electrons failed the same check (1.6 eV off, no better than no change), and oxynitrides, the interface's own dipole and the other properties are unchecked.", "properties": {"barrier for holes": {"bar": "missed, with an error in a change of 0.63 eV, where 0.5 was allowed and predicting no change gives 1.03", "least_change_taken_as_resolved": "0.65 eV"}}, "failed": {"barrier for electrons": "an error in a change of 1.63 eV, against a bar of 0.50 and 1.60 for predicting no change"}}, "known_limit": "Against 12 measured cases on GaN and SiC, ten of this method's conduction edges were within about 0.8 eV, as often high as low. MgO's was about 3 eV too low, and that of an oxide of Al and Ti 1.5 eV too high. So a change in the barrier for electrons between insulators was no better than predicting none.", "caveats": ["By our own rule, a cell is partly crystallised if its cations' strongest Bragg peak is over half a perfect crystal's. Glassy ones have 0.15 to 0.4 of it, and some lie between.", "The hybrid's gaps of these glasses can miss those of real films by about 2 eV either way. Silica's is 9.9 eV against a measured 8.9 (Afanas'ev and Stesmans, 2000), and MgO's barriers on GaN are 2.3 eV for holes and 0.1 for electrons, against a measured 1.2 and 2.8 (Supardan and colleagues, 2019)."], "quench_ps": 13.8, "partly_crystallised": false, "density_g_cm3": 6.953, "optical_permittivity_zz": 3.917, "gap_ev": {"r2scan": 4.115, "hse06": 5.065, "dielectric_dependent_pbe0": 5.881, "dielectric_dependent_pbe0_with_vibrations": 5.68}, "cations": {"Ta": {"anions_around": 5.667, "median_bond_angstrom": 1.958}, "Y": {"anions_around": 7.5, "median_bond_angstrom": 2.351}}, "largest_force_left_ev_angstrom": 0.037, "structure_from_learned_potential": {"lattice_angstrom": [[11.317, 0.0, 0.0], [0.0, 11.317, 0.0], [0.0, 0.0, 11.317]], "sites_fractional": [["O", 0.5333, 0.1905, 0.3498], ["Ta", 0.4773, 0.5229, 0.1497], ["Ta", 0.734, 0.4365, 0.362], ["Ta", 0.1175, 0.6097, 0.5843], ["O", 0.7786, 0.8445, 0.3548], ["O", 0.7845, 0.5902, 0.3411], ["O", 0.6157, 0.7862, 0.5668], ["Ta", 0.9357, 0.7362, 0.8077], ["Ta", 0.8135, 0.9491, 0.0075], ["O", 0.9984, 0.8994, 0.3208], ["O", 0.5338, 0.5674, 0.9786], ["O", 0.1888, 0.9458, 0.6111], ["Ta", 0.5304, 0.2346, 0.1842], ["Y", 0.2484, 0.8405, 0.8207], ["O", 0.1944, 0.7556, 0.9974], ["O", 0.5702, 0.6635, 0.1743], ["O", 0.0689, 0.674, 0.1735], ["O", 0.6003, 0.6282, 0.7165], ["Ta", 0.5372, 0.9726, 0.8637], ["O", 0.3654, 0.3248, 0.4818], ["Y", 0.5858, 0.7899, 0.3627], ["Ta", 0.842, 0.4812, 0.9243], ["O", 0.8443, 0.3597, 0.264], ["O", 0.4125, 0.8579, 0.4824], ["O", 0.1353, 0.45, 0.1108], ["O", 0.3213, 0.0549, 0.4035], ["O", 0.2567, 0.2431, 0.0288], ["O", 0.4562, 0.1097, 0.1098], ["O", 0.2059, 0.0403, 0.8583], ["Ta", 0.6598, 0.6882, 0.0111], ["O", 0.861, 0.1104, 0.0263], ["O", 0.3846, 0.6796, 0.8098], ["Y", 0.4029, 0.2577, 0.6962], ["O", 0.0575, 0.8374, 0.8123], ["O", 0.0935, 0.1443, 0.441], ["O", 0.593, 0.7951, 0.8841], ["O", 0.8408, 0.7703, 0.6677], ["Ta", 0.3579, 0.9822, 0.5695], ["O", 0.4615, 0.4971, 0.5897], ["O", 0.2464, 0.017, 0.1055], ["O", 0.7328, 0.2831, 0.449], ["O", 0.6838, 0.215, 0.1474], ["Ta", 0.1332, 0.6043, 0.0308], ["O", 0.336, 0.5703, 0.0642], ["O", 0.0352, 0.2223, 0.1553], ["O", 0.4815, 0.0992, 0.5822], ["Ta", 0.0824, 0.0731, 0.5884], ["O", 0.3944, 0.9294, 0.9483], ["O", 0.8547, 0.1018, 0.2732], ["Ta", 0.616, 0.4622, 0.6732], ["O", 0.8348, 0.8841, 0.8605], ["O", 0.2747, 0.8664, 0.2673], ["Y", 0.9286, 0.7099, 0.3099], ["O", 0.7234, 0.8212, 0.0869], ["O", 0.9806, 0.4045, 0.8488], ["O", 0.2387, 0.2993, 0.7964], ["O", 0.6388, 0.9499, 0.7306], ["O", 0.9819, 0.6142, 0.9462], ["O", 0.5901, 0.4275, 0.2783], ["Ta", 0.3618, 0.9984, 0.2443], ["O", 0.9423, 0.9991, 0.5412], ["O", 0.1636, 0.338, 0.337], ["O", 0.7316, 0.4394, 0.8059], ["O", 0.2553, 0.1564, 0.5915], ["O", 0.7017, 0.483, 0.5368], ["Ta", 0.0925, 0.3395, 0.7476], ["Ta", 0.8674, 0.9812, 0.3853], ["Ta", 0.6841, 0.7853, 0.7179], ["O", 0.2104, 0.5282, 0.8852], ["O", 0.4579, 0.4242, 0.8], ["Ta", 0.1761, 0.3017, 0.1659], ["O", 0.4769, 0.6334, 0.4118], ["O", 0.4053, 0.9029, 0.7116], ["Ta", 0.3117, 0.0927, 0.9643], ["O", 0.4867, 0.364, 0.0859], ["Ta", 0.3861, 0.4955, 0.4311], ["O", 0.5906, 0.2909, 0.6338], ["Ta", 0.3792, 0.5416, 0.8894], ["O", 0.116, 0.4341, 0.616], ["O", 0.6475, 0.0157, 0.9723], ["Ta", 0.6199, 0.1734, 0.4935], ["O", 0.2283, 0.7125, 0.6479], ["O", 0.0299, 0.1926, 0.6955], ["O", 0.3082, 0.2025, 0.2522], ["O", 0.5084, 0.9325, 0.2629], ["O", 0.0054, 0.6184, 0.7102], ["O", 0.4469, 0.1262, 0.8479], ["Y", 0.1222, 0.8684, 0.149], ["O", 0.946, 0.8904, 0.0809], ["O", 0.7643, 0.5628, 0.057], ["O", 0.8471, 0.352, 0.0258], ["Ta", 0.2508, 0.2193, 0.4165], ["Y", 0.4346, 0.7039, 0.6119], ["Ta", 0.8605, 0.2279, 0.1476], ["O", 0.7755, 0.6638, 0.8677], ["O", 0.0267, 0.669, 0.466], ["O", 0.2476, 0.5612, 0.4726], ["O", 0.3646, 0.47, 0.265], ["O", 0.7139, 0.0434, 0.4742]]}, "structure_after_r2scan": {"lattice_angstrom": [[11.287, 0.406, -0.111], [0.406, 11.24, 0.149], [-0.111, 0.149, 11.276]], "sites_fractional": [["O", 0.532, 0.1706, 0.3446], ["Ta", 0.4635, 0.5259, 0.1484], ["Ta", 0.7232, 0.449, 0.36], ["Ta", 0.125, 0.6128, 0.581], ["O", 0.7907, 0.8573, 0.3687], ["O", 0.7606, 0.6106, 0.3346], ["O", 0.6128, 0.7755, 0.5626], ["Ta", 0.9419, 0.7342, 0.8048], ["Ta", 0.8041, 0.9325, 0.032], ["O", 0.0146, 0.9012, 0.3394], ["O", 0.53, 0.5564, 0.9797], ["O", 0.1991, 0.9681, 0.6211], ["Ta", 0.5109, 0.2205, 0.1822], ["Y", 0.241, 0.8502, 0.8085], ["O", 0.1759, 0.7728, 0.9876], ["O", 0.5578, 0.6595, 0.1661], ["O", 0.0891, 0.6798, 0.1815], ["O", 0.5923, 0.6151, 0.7147], ["Ta", 0.5313, 0.9629, 0.8641], ["O", 0.3759, 0.3273, 0.4663], ["Y", 0.6099, 0.7733, 0.3591], ["Ta", 0.8464, 0.4741, 0.9208], ["O", 0.8286, 0.3722, 0.2581], ["O", 0.4041, 0.8585, 0.4771], ["O", 0.1164, 0.4552, 0.0991], ["O", 0.3134, 0.0572, 0.3894], ["O", 0.2347, 0.244, 0.0268], ["O", 0.4493, 0.0997, 0.1007], ["O", 0.1852, 0.0431, 0.8574], ["Ta", 0.6543, 0.6765, 0.0148], ["O", 0.8562, 0.0891, 0.0532], ["O", 0.3712, 0.6699, 0.7989], ["Y", 0.4119, 0.2621, 0.6835], ["O", 0.0512, 0.8382, 0.7817], ["O", 0.0965, 0.1698, 0.4447], ["O", 0.5843, 0.7813, 0.8849], ["O", 0.8338, 0.7721, 0.6714], ["Ta", 0.3621, 0.9866, 0.566], ["O", 0.4733, 0.4822, 0.5832], ["O", 0.2426, 0.0244, 0.1021], ["O", 0.7126, 0.2883, 0.4316], ["O", 0.6718, 0.2153, 0.1525], ["Ta", 0.1372, 0.6185, 0.0398], ["O", 0.3213, 0.5783, 0.0465], ["O", 0.0228, 0.2262, 0.1611], ["O", 0.4864, 0.0965, 0.5757], ["Ta", 0.091, 0.1082, 0.5987], ["O", 0.3843, 0.9309, 0.9412], ["O", 0.8603, 0.1127, 0.2948], ["Ta", 0.6273, 0.4514, 0.6696], ["O", 0.8522, 0.8706, 0.8933], ["O", 0.2809, 0.8526, 0.2537], ["Y", 0.9233, 0.7215, 0.2992], ["O", 0.7111, 0.8024, 0.0988], ["O", 0.9933, 0.4061, 0.865], ["O", 0.2613, 0.262, 0.8118], ["O", 0.6392, 0.9356, 0.737], ["O", 0.9885, 0.6242, 0.9478], ["O", 0.5677, 0.4429, 0.2902], ["Ta", 0.3613, 0.9849, 0.2373], ["O", 0.9577, 0.0264, 0.5565], ["O", 0.1571, 0.3519, 0.3307], ["O", 0.7425, 0.4264, 0.8021], ["O", 0.2674, 0.1683, 0.5833], ["O", 0.7187, 0.4793, 0.5388], ["Ta", 0.131, 0.3677, 0.7758], ["Ta", 0.8843, 0.9872, 0.4047], ["Ta", 0.6763, 0.7682, 0.7162], ["O", 0.2174, 0.4948, 0.8696], ["O", 0.4688, 0.413, 0.7976], ["Ta", 0.1594, 0.3062, 0.1622], ["O", 0.4893, 0.6331, 0.4132], ["O", 0.4117, 0.8966, 0.7078], ["Ta", 0.2989, 0.1034, 0.9464], ["O", 0.4674, 0.3645, 0.0938], ["Ta", 0.3994, 0.4989, 0.421], ["O", 0.6051, 0.2787, 0.6355], ["Ta", 0.3832, 0.5309, 0.8812], ["O", 0.168, 0.44, 0.6312], ["O", 0.6416, 0.9993, 0.9776], ["Ta", 0.6222, 0.1712, 0.493], ["O", 0.2177, 0.7284, 0.637], ["O", 0.0525, 0.2368, 0.6987], ["O", 0.316, 0.2261, 0.2433], ["O", 0.5126, 0.9175, 0.2565], ["O", 0.0159, 0.609, 0.71], ["O", 0.4445, 0.1195, 0.839], ["Y", 0.1174, 0.8831, 0.1503], ["O", 0.9236, 0.8587, 0.1327], ["O", 0.7739, 0.556, 0.0579], ["O", 0.8366, 0.338, 0.0196], ["Ta", 0.2548, 0.2297, 0.4088], ["Y", 0.4251, 0.6993, 0.5993], ["Ta", 0.846, 0.226, 0.1535], ["O", 0.7737, 0.6514, 0.8591], ["O", 0.0232, 0.655, 0.4572], ["O", 0.2684, 0.5769, 0.4791], ["O", 0.3424, 0.5064, 0.2585], ["O", 0.73, 0.0457, 0.4955]]}, "run_times": ["r²SCAN and HSE06 on the channel's crystal in our DFT code (8 atoms): 8 s on 16 vCPUs (Intel Xeon).", "melt, quench and vibrations of the glass with PET-MAD, 6 runs (99 atoms): 1,159 to 2,492 s each on 4 vCPUs (AMD EPYC, Intel Xeon).", "r²SCAN relaxation of the glass in our DFT code, 6 runs (99 atoms): 208 to 518 s each on 16 vCPUs (AMD EPYC, Intel Xeon).", "levels of the glass in our DFT code, once with HSE06 and twice with dielectric-dependent PBE0, 6 runs (99 atoms): 199 to 825 s each on 16 vCPUs (AMD EPYC, Intel Xeon).", "melt and quench of the insulator on the channel with PET-MAD, 10 runs (279 atoms): 1,349 to 1,879 s each on 16 vCPUs (AMD EPYC).", "r²SCAN relaxation of the stack in our DFT code, 10 runs (375 atoms): 204 to 418 s each on 16 vCPUs (AMD EPYC, Intel Xeon)."]}